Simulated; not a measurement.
{"formula": "VAu3Al", "space_group": "P-1", "property": "relaxed structure and formation energy", "method": {"name": "r²SCAN", "program": "our DFT code", "known_error": "On magnetic metals in our tests, it missed measured formation enthalpies by 0.08 eV per atom and volumes by 2% on average. Its competing phases and elements may have used any of our builds. Put on one zero, their energies agreed within 0.13 meV per atom in nine of ten, but about one magnetic run in fifty ended in another state."}, "notes": ["A learned potential took the relaxation's first steps, and DFT finished it. No distortion of lower symmetry was looked for, except any that an order of spins or orbitals brings, so the crystal may be unstable against one.", "The values with spin–orbit coupling rest on a further run, with no atom moved and the spins started along c. All the others leave it out. In our tests on six compounds, our DFT code and VASP differed by 0.01 eV per atom on average in the coupling's effect on the formation energy.", "The hull is built from a list of measured and predicted phases of these elements, in the same method. Most of those were relaxed by a learned potential and then loosely by DFT, which in a few left the potential's cell as it was.", "In our tests the cohesive energies of 22 transition metals missed by 0.4 eV per atom on average, and a compound carries its elements' errors in proportion.", "The states at the Fermi level are averaged over about 0.1 eV.", "A label such as Au1 counts that element's sites, in the structure's order.", "The crystal's structure is within 0.1 Å of space group C2/m.", "The formation energy is relative to bcc V, fcc Au and fcc Al.", "Our list of phases has no other structure of this formula, so none was compared.", "r²SCAN can give a metal moments that are too large, or that the real one lacks, and can choose the wrong order."], "caution": "Some of these results are doubtful; see the notes after them.", "structure": {"cell": {"a": 3.154, "b": 7.067, "c": 7.672, "alpha": 103.25, "beta": 101.85, "gamma": 90.09}, "sites": [["V", "2i", 0.0909, 0.045, 0.1788], ["Au", "2i", 0.305, 0.148, 0.6134], ["Au", "2i", 0.3065, 0.6584, 0.6123], ["Au", "2i", 0.4972, 0.7143, 0.9993], ["Al", "2i", 0.1124, 0.5569, 0.2245]], "relaxed_in": "r²SCAN", "before_relaxation": {"source": "a calculated one from the Alexandria database", "space_group": "P2_1/m", "cell": {"a": 7.235, "b": 2.924, "c": 8.168, "beta": 103.51}, "sites": [["V", "2e", 0.0572, 0.25, 0.1216], ["Au", "2e", 0.156, 0.25, 0.6841], ["Au", "2e", 0.6712, 0.25, 0.9888], ["Au", "2e", 0.7341, 0.25, 0.5942], ["Al", "2e", 0.5092, 0.25, 0.2764]]}}, "values": {"formation_energy_eV_per_atom": -0.261, "energy_above_hull_meV_per_atom": 16, "cohesive_energy_eV_per_atom": 3.97, "band_gap_eV": 0.0, "states_at_fermi_level_per_eV_per_atom": 0.38, "unenhanced_sommerfeld_coefficient_mJ_per_K2_per_mol_of_atoms": 0.9, "density_g_per_cm3": 13.65, "volume_Å3_per_atom": 16.27, "magnetic_order": "antiferromagnetic", "kind_of_order_is_decided_in_this_method": true, "net_moment_μB_per_formula_unit": 0.0, "formation_energy_with_spin_orbit_eV_per_atom": -0.285, "band_gap_with_spin_orbit_eV": 0.0, "states_at_fermi_level_with_spin_orbit_per_eV_per_atom": 0.39, "dimensions_of_bonding": 3, "is_polar": false, "nearest_neighbours_Å": {"V–V": 2.61, "Au–Al": 2.67}, "neighbours": {"V": "3 V (1 at 2.61 and 2 at 3.15 Å) and 9 Au at 2.79 to 3.17 Å", "Au1": "2 Al at 2.67 Å, 3 V (2 at 2.79 and 1 at 3.17 Å) and 7 Au at 2.84 to 3.15 Å", "Au2": "3 Al (2 at 2.68 and 1 at 2.83 Å), 2 V at 2.79 and 2.80 Å and 7 Au at 2.84 to 3.15 Å", "Au3": "4 Al (2 at 2.73 and 2 at 2.74 Å), 5 Au (2 at 2.84, 1 at 3.03 and 2 at 3.15 Å) and 4 V (3 at 2.87 and 1 at 2.88 Å)", "Al": "9 Au at 2.67 to 2.83 Å and 2 Al at 3.15 Å"}, "shortest_distances_of_other_pairs_Å": {"V–Al": 3.55}, "lowest_mixture_of_other_formulas": [{"formula": "VAu2", "space_group": "Immm", "share_of_atoms": 0.436, "formation_energy_eV_per_atom": -0.168, "structure_is_from": "the Materials Project"}, {"formula": "Au7Al4", "space_group": "P2_1/m", "share_of_atoms": 0.4, "formation_energy_eV_per_atom": -0.349, "structure_is_from": "our own calculations"}, {"formula": "VAuAl", "space_group": "P6_3/mmc", "share_of_atoms": 0.164, "formation_energy_eV_per_atom": -0.397, "structure_is_from": "our own calculations"}], "energy_above_that_mixture_meV_per_atom": 16}, "notes_on_the_results": {"notes": ["The crystal's relaxation began in space group P2_1/m with 10 atoms in the primitive cell, and didn't keep that symmetry.", "Against the structure on which the magnetic orders were first compared, the lowest one's relaxation strains the crystal by up to 12.1% and shifts atoms by up to 0.81 Å."]}, "run_times": {"relaxation_and_ground_state": ["The learned potential PET-OMat, first guess at the structure, which DFT may not use (10 atoms): 7 s on 4 vCPUs (Intel Xeon).", "Our DFT code, r²SCAN single point, 3 runs (10 atoms): from 14 s to 26 s (both of those: 60 k-points, spin-polarised) on 4 vCPUs (Intel Xeon), summing to 57 s.", "Our DFT code, r²SCAN single point, 42 runs (spin-polarised): from 5 s (10 atoms, 216 k-points, light settings) to 3.3 min (40 atoms, 63 k-points, light settings) on 16 vCPUs, summing to 18 min.", "Our DFT code, r²SCAN relaxation, 17 runs (spin-polarised): from 19 s (20 atoms, 120 k-points, 2 steps) to 3.1 min (20 atoms, 120 k-points, 21 steps) on 16 vCPUs, summing to 20 min.", "Our DFT code, r²SCAN single point with band energies (20 atoms, 324 k-points, bands at 403 k-points, spin-polarised): 2.5 min on 16 vCPUs (AMD EPYC).", "Our DFT code, r²SCAN single point with density of states (20 atoms, 72 k-points, 576-point k-mesh for the density of states, spin-polarised): 51 s on 16 vCPUs (AMD EPYC).", "Our DFT code, r²SCAN+SOC single point with density of states (20 atoms, 72 k-points, 576-point k-mesh for the density of states): 3.9 min on 16 vCPUs (AMD EPYC).", "Together these used 12 vCPU-hours."]}}